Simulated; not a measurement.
{"formula": "SmSF", "space_group": "P4/nmm", "property": "elastic stiffness", "method": {"name": "r²SCAN, from the stresses under strains of about 1% with the atoms relaxed, at 0 K", "program": "our DFT code", "known_error": "In our tests of r²SCAN on semiconductors and insulators without moments, the bulk modulus was typically 6% from the measured one (167 crystals), and the shear modulus 4%, mostly too high (57)."}, "notes": ["The constants are the independent ones, in Voigt's notation, with x along a and y in the plane of a and b.", "The first three moduli are a polycrystal's, as Hill's means of Reuss's and Voigt's bounds, and they give the sound speeds and the Debye temperature. The hydrostatic bulk modulus is a single crystal's, in the limit of zero pressure. The minimum conductivity is Cahill's estimate of what vibrations alone would carry in the same solid fully disordered, at high temperature, and isn't the crystal's.", "An elastically stable crystal can still have unstable vibrations.", "With 4f held in the core, any softening from those electrons' order or their response to a strain is left out. In our tests on 19 such crystals of trivalent lanthanides, eight of them elements, the bulk modulus was typically 4% from the measured one.", "The remaining notes are on the crystal's structure and ground state.", "Sm is calculated as trivalent, with its 4f electrons held in the core, so their moment and levels are left out. Its PAW file is pslibrary's, regenerated with an added f projector that was set by agreement with VASP.", "Sm's empty 4f level may really lie below the conduction band, and narrow the gap.", "The gap in r²SCAN is typically 20 to 30% too narrow, by our tests."], "structure": {"origin_choice": 2, "cell": {"a": 3.875, "c": 6.878}, "sites": [["Sm", "2c", 0.25, 0.25, 0.2274], ["S", "2c", 0.25, 0.25, 0.6473], ["F", "2a", 0.75, 0.25, 0]], "relaxed_in": "r²SCAN", "starting_structure": "a measured one from the Crystallography Open Database"}, "values": {"bulk_modulus_GPa": 112, "shear_modulus_GPa": 58.4, "young_modulus_GPa": 149, "poisson_ratio": 0.28, "elastically_stable": true, "elastic_constants_GPa": {"C11": 188, "C12": 73.3, "C13": 79.7, "C33": 168, "C44": 58.4, "C66": 74.9}, "density_g_per_cm3": 6.47, "hydrostatic_bulk_modulus_GPa": 112, "bulk_modulus_bounds_GPa": [112, 112], "shear_modulus_bounds_GPa": [57.7, 59.1], "universal_anisotropy_index": 0.12, "bulk_over_shear_modulus": 1.92, "young_moduli_along_x_y_z_GPa": [142, 142, 119], "linear_compressibilities_along_x_y_z_per_TPa": [2.83, 2.83, 3.27], "longitudinal_sound_speed_km_per_s": 5.41, "transverse_sound_speed_km_per_s": 3.0, "mean_sound_speed_km_per_s": 3.34, "debye_temperature_K": 386, "minimum_lattice_thermal_conductivity_W_per_m_K": 0.95}, "measured": ["Measured: density 6.49 g/cm³ (tetragonal PbFCl type, X-ray density)."], "ground_state": {"method": "r²SCAN", "program": "our DFT code", "energy_above_hull_meV_per_atom": 0, "magnetic_order_without_4f_moments": "none"}, "run_times": {"this_property": ["Our DFT code, r²SCAN relaxation in a fixed cell for the elastic constants, 4 runs (6 atoms, 192 k-points, 4 steps): 16 to 21 s each on 4 vCPUs (AMD EPYC), summing to 71 s."]}}